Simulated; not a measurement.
{"formula": "Rb3(B12H12)At", "space_group": "R-3m", "property": "spin–orbit splittings at the band edges", "method": {"name": "r²SCAN with spin–orbit coupling", "program": "dft", "known_error": "In our tests on 11 semiconductors with no atom heavier than tellurium, r²SCAN's split-off energies were typically 5% under the measured ones (in Carrier and Wei, arXiv:cond-mat/0403409), while its gaps are usually too narrow, and its spin splittings have had only one test against measurement (Sakano et al., arXiv:1205.3005)."}, "notes": ["The bands, and so the gap, were made self-consistent with spin–orbit coupling, with no atom moved.", "The crystal has an inversion, which with time reversal keeps every level twofold, so no band's spins are split.", "The remaining notes are on the crystal's structure and ground state.", "Nearly all the compounds of At from which the hull is built are copies of like elements' compounds, so a missing competing phase is likelier than usual.", "Spin–orbit coupling, left out unless a result names it, is strong in At. In our r²SCAN tests it raised four astatides' formation energies by 0.2 eV per At atom, lowered KAtF₄'s by as much, and narrowed the astatides' gaps by up to 0.9 eV.", "The gap in r²SCAN is typically 20 to 30% too narrow, by our tests.", "With spin–orbit coupling a gap in r²SCAN is usually too narrow, so it needn't be nearer the real one than the gap without."], "values": {"r²SCAN_gap_without_the_coupling_eV": 4.74, "r²SCAN_gap_with_the_coupling_eV": 4.04, "valence_top_at": "Γ", "conduction_bottom_at": "Γ", "valence_spin_splitting_meV": 0, "valence_spin_splitting_coefficient_α_eV_Å": 0, "conduction_spin_splitting_meV": 0, "conduction_spin_splitting_coefficient_α_eV_Å": 0}, "structure": {"cell": {"a": 10.507, "c": 11.559}, "sites": [["Rb", "9d", 0.5, 0, 0.5], ["B", "18h", 0.0563, 0.9437, 0.3837], ["B", "18h", 0.0912, 0.9088, 0.5275], ["H", "18h", 0.0964, 0.9036, 0.3015], ["H", "18h", 0.1559, 0.8441, 0.5478], ["At", "3a", 0, 0, 0]], "relaxed_in": "r²SCAN", "starting_structure": "a guess, made by putting other elements into another crystal's structure, with its cell estimated from like compounds, by learned potentials and a fit to DFT's volumes"}, "ground_state": {"method": "r²SCAN", "program": "dft", "energy_above_hull_meV_per_atom": 6, "magnetic_order": "none"}, "notes_on_the_results": {"notes": ["Without the coupling, the valence edge at Γ has three levels within 114 meV. With it, the second pair of levels there lies 74 meV lower than the first, and the third 1.66 eV lower. The closest fit to one threefold level has a split-off energy of 1.62 eV. That doesn't count as a value, since without the coupling another level lies 902 meV lower, and the coupling here may be strong enough to mingle the two.", "Without the coupling, the conduction edge isn't a threefold level that lies clear of the other bands, so it gets no split-off energy."]}, "run_times": {"this_property": ["r²SCAN+SOC single point with band energies (28 atoms, 32 k-points, with a search for the band edges over many further k-points): 3.4 min on 16 vCPUs (Intel Xeon)."]}}